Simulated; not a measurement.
{"formula": "CuAs3O8", "space_group": "C2/m", "property": "band gap under pressure", "method": {"name": "r²SCAN, from cells of slightly less and more volume with the shape and atoms relaxed, at 0 K", "program": "dft", "known_error": "In our tests of r²SCAN on nine mostly stiff crystals without moments, the gap's dE/d ln V was on average 1.0 eV from the measured one and its dE/dP 7 meV per GPa, though a soft crystal's error per GPa can be many times that."}, "notes": ["The remaining notes are on the crystal's structure and ground state.", "r²SCAN binds monovalent Cu in oxides too weakly against divalent Cu and the metal, by about 0.1 eV for each Cu atom in our test against measurement. So it makes Cu₂O unstable against CuO and Cu, though the real one is stable.", "r²SCAN puts Cu's and Ag's filled d levels too high, so such a compound's gap is typically 0.8 to 1.5 eV too narrow, and can close."], "caution": "Some of these results are doubtful; see the notes after them.", "values": {"gap_slope_with_pressure_meV_per_GPa": -125, "gap_slope_with_log_volume_eV": 2.64, "least_direct_gap_slope_with_log_volume_eV": 2.78, "hydrostatic_bulk_modulus_GPa": 21.0}, "structure": {"cell": {"a": 8.058, "b": 5.256, "c": 7.549, "beta": 98.7}, "sites": [["Cu", "2a", 0, 0, 0], ["As", "2c", 0, 0, 0.5], ["As", "4i", 0.3257, 0, 0.2958], ["O", "4i", 0.2212, 0, 0.4775], ["O", "4i", 0.2253, 0, 0.0906], ["O", "8j", 0.0401, 0.2421, 0.6785]], "relaxed_in": "r²SCAN", "starting_structure": "a calculated one from the Open Quantum Materials Database"}, "ground_state": {"method": "r²SCAN", "program": "dft", "energy_above_hull_meV_per_atom": 100, "band_gap_eV": 0.14, "magnetic_order": "none"}, "notes_on_the_results": {"notes": ["With 1% less and more volume (steps of 0.01 in ln V), and the shape and atoms relaxed, the pressure changes by +0.22 and −0.20 GPa, which is a bulk modulus of 21.0 GPa. Each 1% of volume changes a by 0.17%, b by −0.04% and c by 0.96%, and the angles too.", "The r²SCAN gap changes by −27 meV when squeezed and by +25 meV when stretched, so dE/d ln V is 2.64 eV and dE/dP is −125.3 meV per GPa.", "The least direct gap changes by −28 meV when squeezed and by +27 meV when stretched, so its dE/d ln V is 2.78 eV and its dE/dP is −132.3 meV per GPa.", "Its elastic constants didn't settle whether the structure is mechanically stable, and these results are for it with its symmetry kept.", "The remaining notes are on the crystal's structure and ground state.", "The crystal's relaxation moved far from the starting structure."]}, "run_times": {"this_property": ["r²SCAN relaxation in a fixed cell, 7 runs (12 atoms, 256 k-points): from 9 s (2 steps) to 27 s (5 steps) on 16 vCPUs (Intel Xeon), summing to 1.8 min.", "r²SCAN single point with band energies, 3 runs (12 atoms, bands at 236 k-points): from 6 s (147 k-points) to 12 s (144 k-points) on 16 vCPUs, summing to 30 s.", "Together these used 37 vCPU-minutes."]}}